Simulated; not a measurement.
{"formula": "RbLaSi(CN2)4", "space_group": "I-4", "property": "orbital make-up of the electronic states", "method": {"name": "r²SCAN, with Löwdin's projections of the states", "program": "our DFT code", "known_error": "In our tests on 61 crystals, our DFT code and VASP agreed within 0.05 eV on a centre and 1 point on a share nine times in ten, but another choice of orbitals often changes a share by 10 to 60% of itself, and typically moves a centre by 0.1 eV, or by 0.3 for an early metal's d and 0.7 for a metal's p."}, "notes": ["Our DFT code projects the states on free atoms' orbitals, made orthogonal by Löwdin's method, and our own script averages over energy, so counts and shares are approximate.", "A shell's centre is the mean energy of the middle 80% of its filled states, over all its element's atoms, and its marks are the means around their 10% and 90% points. Its count includes its share of the bonds, so a formally empty shell has one too.", "What a shell has below the lowest energy that is counted, as in the 2s bands of N, O and F, is left out, so its count can be short.", "Energies are from the valence-band top, and states are counted down to −12 eV, or −17 for Rb 4p. A shell may have gaps between its marks, so its centre is a mean and needn't be a level. Weight in a distant band can pull a mark far out, and the centre too.", "The shares of the highest filled and the lowest empty state are means over any states that are degenerate with them. Those within 0.3 eV can differ, since a flatter band nearby can outweigh that state.", "The rest of the states lies in shells that aren't named, such as most elements' outer s, or in no orbital, as between the atoms. Most metals' empty p shells aren't projected on, so their neighbours' counts and shares take in part of that weight.", "The d shell of La is wide enough to take in part of the neighbours' states, so its weight in the filled states can be too high.", "The f shell of La is empty in the free atom, so its count is mixed in from other states, and its weight in the filled states depends much on the projection.", "r²SCAN puts the empty f levels of La too low, so their share of the lowest empty states can be too high.", "These states are calculated without spin–orbit coupling, which would split Rb 4p.", "The remaining notes are on the crystal's structure and ground state.", "The gap in r²SCAN is typically 20 to 30% too narrow, by our tests."], "values": {"filled_shells": {"Rb 4p": {"electrons_per_atom": 6.0, "centre_eV": -9.89, "lower_mark_eV": -10.0, "upper_mark_eV": -9.8}, "La 5d": {"electrons_per_atom": 1.3, "centre_eV": -3.47, "lower_mark_eV": -5.7, "upper_mark_eV": -0.6}, "La 4f": {"electrons_per_atom": 0.2, "centre_eV": -2.25, "lower_mark_eV": -4.9, "upper_mark_eV": -0.3}, "Si 3p": {"electrons_per_atom": 1.2, "centre_eV": -6.22, "lower_mark_eV": -8.1, "upper_mark_eV": -1.3}, "C 2p": {"electrons_per_atom": 2.0, "centre_eV": -4.31, "lower_mark_eV": -5.9, "upper_mark_eV": -2.6}, "N 2p": {"electrons_per_atom": 3.9, "centre_eV": -2.99, "lower_mark_eV": -6.9, "upper_mark_eV": -0.3}}, "shares_within_0.3_eV_of_the_valence_band_top_percent": {"N 2p": 94, "C 2p": 1, "La 5d": 1, "La 4f": 1, "the rest": 3}, "shares_within_0.3_eV_of_the_conduction_band_bottom_percent": {"La 4f": 82, "La 5d": 7, "C 2p": 6, "N 2p": 3, "the rest": 2}, "shares_of_the_highest_filled_state_percent": {"N 2p": 95, "C 2p": 1, "the rest": 4}, "shares_of_the_lowest_empty_state_percent": {"La 4f": 55, "La 5d": 16, "C 2p": 15, "N 2p": 6, "the rest": 8}}, "structure": {"cell": {"a": 8.516, "c": 6.865}, "sites": [["Rb", "2a", 0, 0, 0], ["La", "2c", 0, 0.5, 0.25], ["Si", "2d", 0, 0.5, 0.75], ["C", "8g", 0.1896, 0.2759, 0.632], ["N", "8g", 0.0956, 0.6222, 0.9089], ["N", "8g", 0.1566, 0.7446, 0.3338]], "relaxed_in": "r²SCAN", "starting_structure": "a calculated one from the Materials Project"}, "ground_state": {"method": "r²SCAN", "program": "our DFT code", "energy_above_hull_meV_per_atom": 23, "magnetic_order": "none"}, "notes_on_the_results": {"notes": ["The highest energy at which Rb 4p holds most of the states is −9.80 eV, with no empty range between that and the next filled states."]}, "run_times": {"this_property": ["Our DFT code, r²SCAN single point with density of states (15 atoms, 5×5×5 k-mesh, 11×11×11 k-mesh for the density of states): 31 s on 16 vCPUs (AMD EPYC)."]}}